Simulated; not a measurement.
{"formula": "Ga7AlAs8", "space_group": "F-43m", "property": "a dopant's or impurity's charge states, levels and formation energy", "of": {"defect": "Pd on Ga's site", "site": ["Ga", "4a", 0, 0, 0]}, "series": ["Guests on Ga's site in Ga7AlAs8 (F-43m)", "Pd on Ga's site in different crystals"], "results": {"r²SCAN": {"method": {"name": "r²SCAN supercell at one k-point, searched from several starting structures in PBEsol, corrected for its size, and set against HSE06's band edges, with the energies of the states that are stable or nearly so from a larger supercell of 128 atoms at four k-points", "program": "VASP 6.6.1 for the supercells and the alignment of the band edges, and our DFT code for the host's permittivities, gap in HSE06 and competing phases, with our own scripts for the search, the relaxations and the size correction", "known_error": "As it's run here, against 33 measured levels of 4d and 5d metals on a site (21 in Si or Ge), this method was 0.18 eV off on average, or 14% of the gap (35% at worst), and mostly too high, where guessing mid-gap is 26% off. Any that it didn't find in the gap (5) count as at its edge. That passed our mark. The tests of the method as it's run here weren't blind: the calculation, and our rules for which values count, were refined after results on those cases had been seen, though nothing was fitted to them. Formation energies were checked only for 8 interstitial 3d metals in Si, and were 0.43 eV (16%) from measured ones on average, and mostly too low.", "formation_energies": "They are VASP's, all shifted by under 0.01 eV, which is our DFT code's difference from it on single points at a charge of −1, each with its own elements. That is because VASP's PAW files here are lighter."}, "values": {"host_band_gap_in_HSE06_eV": 1.48, "stable_charges": [0, -1, -2], "further_charges_may_be_stable": true, "transition_levels": [{"charges": "0/-1", "above_valence_band_eV": 0.69, "below_conduction_band_eV": 0.79}, {"charges": "-1/-2", "above_valence_band_eV": 1.21, "below_conduction_band_eV": 0.27}], "formation_energy_with_fermi_level_at_valence_band_top_eV": {"0": 2.02, "-1": 2.72, "-2": 3.93, "-3": 5.64}, "formation_energy_with_fermi_level_in_mid_gap_eV": 1.97, "growth_for_these_energies": {"favours_the_defect": "most", "chemical_potentials_from_elements_at_0_K_eV": {"Pd": -0.75, "Ga": -0.76}, "in_equilibrium_with": ["solid PdAs₂ from the Materials Project", "solid GaAs from the Materials Project", "solid AlAs from the Materials Project", "solid PdAl from the Materials Project"]}, "unpaired_electrons": {"0": 1, "-1": 2, "-2": 1}, "capture_of_a_carrier": {"check_of_the_relaxation_energy": {"method": "r²SCAN in VASP, on its own structures, corrected for each cell's size", "in_the_first_supercell_at_one_k_point_eV": 0.08, "in_128_atoms_with_four_k_points_eV": 0.07, "note": "With those four the defect's level is a partly filled band, which can hide a real Jahn–Teller distortion, so that cell's value may itself be too low."}, "charge_before": 0, "captures": "electron", "zero_phonon_line_eV": 0.79, "relaxation_energy_eV": 0.08, "mean_phonon_energy_meV": null, "huang_rhys_factor": null, "classical_barrier_to_nonradiative_capture_eV": null, "emission_peak_if_radiative_eV": 0.72, "emission_width_at_300_K_eV": 0.15}}, "bader_charges": {"method": "Bader's partition of r²SCAN's density in our DFT code, on VASP's structures and spins, in units of e. They are usually much smaller than formal charges.", "by_the_cell's_charge": {"0": {"guest": -0.12, "atom_that_it_replaces": 0.77, "nearest_neighbours": [{"element": "As", "count": 4, "mean_charge": -0.55, "in_the_perfect_crystal": -0.77}]}, "−1": {"guest": -0.12, "atom_that_it_replaces": 0.77, "nearest_neighbours": [{"element": "As", "count": 4, "mean_charge": -0.59, "in_the_perfect_crystal": -0.77}]}, "−2": {"guest": -0.2, "atom_that_it_replaces": 0.77, "nearest_neighbours": [{"element": "As", "count": 4, "mean_charge": -0.61, "in_the_perfect_crystal": -0.77}]}}}, "second_code": {"method": "Our DFT code repeated the stable states in r²SCAN as single points on VASP's structures and spins, with its own PAW files and its own energies of the elements. It then searched each for a lower electronic state, with the spin free and the atoms held. The structures, the band edges, any change in a larger supercell and any hydrogen-like estimate are taken from the first calculation, so those aren't checked.", "levels_above_valence_band": {"(0/−1)": {"VASP_eV": 0.69, "dft_eV": 0.69, "difference_as_percent_of_the_gap": -0.4}, "(−1/−2)": {"VASP_eV": 1.21, "dft_eV": 1.21, "difference_as_percent_of_the_gap": -0.3}}, "formation_energy_from_the_elements_in_mid_gap": {"VASP_eV": 1.99, "dft_eV": 1.99, "difference_as_percent": 0.2}, "search_by_charge": {"0": "It found no state more than 0.05 eV lower.", "−1": "It found no state more than 0.05 eV lower.", "−2": "It found no state more than 0.05 eV lower."}}}, "HSE06": {"method": {"name": "HSE06 supercell at one k-point, with the atoms relaxed from where r²SCAN left them after a search in PBEsol, and corrected for its size, with r²SCAN's changes of energy in a larger supercell of 128 atoms at four k-points", "program": "Our DFT code, after the semilocal runs in VASP 6.6.1, with our own scripts for the search, the relaxations and the size correction", "known_error": "As it's run here, against 33 measured levels of 4d and 5d metals on a site (21 in Si or Ge), this method was 0.12 eV off on average, or 10% of the gap (32% at worst), and mostly too high, where guessing mid-gap is 26% off. Any that it didn't find in the gap (6) count as at its edge. That passed our mark. The tests of the method as it's run here weren't blind: the calculation, and our rules for which values count, were refined after results on those cases had been seen, though nothing was fitted to them."}, "values": {"host_band_gap_eV": 1.48, "stable_charges": [1, 0, -1, -2], "transition_levels": [{"charges": "+1/0", "above_valence_band_eV": 0.28, "below_conduction_band_eV": 1.21}, {"charges": "0/-1", "above_valence_band_eV": 0.6, "below_conduction_band_eV": 0.88}, {"charges": "-1/-2", "above_valence_band_eV": 1.18, "below_conduction_band_eV": 0.31}], "capture_of_a_carrier": {"check_of_the_relaxation_energy": {"method": "r²SCAN in VASP, on its own structures, corrected for each cell's size", "in_the_first_supercell_at_one_k_point_eV": 0.08, "in_128_atoms_with_four_k_points_eV": 0.07, "note": "With those four the defect's level is a partly filled band, which can hide a real Jahn–Teller distortion, so that cell's value may itself be too low."}, "charge_before": 0, "captures": "electron", "zero_phonon_line_eV": 0.88, "relaxation_energy_eV": 0.1, "mean_phonon_energy_meV": 24, "huang_rhys_factor": 3.9, "classical_barrier_to_nonradiative_capture_eV": 1.61, "emission_peak_if_radiative_eV": 0.78, "emission_width_at_300_K_eV": 0.17}}, "second_code": {"method": "For a random sample, VASP repeated this study in HSE06 with its own PAW files, from the same structures of r²SCAN's, which it relaxed. It shares the host's gap, the step from the supercell's k-point to the valence-band top, the permittivity and r²SCAN's changes in a larger supercell. It tried only the spins that r²SCAN had, and made no search for a lower state.", "levels_above_valence_band": {"(+1/0)": {"dft_eV": 0.28, "VASP_eV": 0.28, "difference_as_percent_of_the_gap": 0.5}, "(0/−1)": {"dft_eV": 0.6, "VASP_eV": 0.61, "difference_as_percent_of_the_gap": 0.3}, "(−1/−2)": {"dft_eV": 1.18, "VASP_eV": 1.19, "difference_as_percent_of_the_gap": 0.7}}, "formation_energy_from_the_elements_in_mid_gap": {"dft_eV": 1.89, "VASP_eV": 1.9, "difference_as_percent": 0.5}}}, "DD-RSH-CAM": {"method": {"name": "DD-RSH-CAM supercell at one k-point, with the atoms relaxed from where r²SCAN left them after a search in PBEsol, and corrected for its size, with r²SCAN's changes of energy in a larger supercell of 128 atoms at four k-points", "program": "Our DFT code, after the semilocal runs in VASP 6.6.1, with our own scripts for the search, the relaxations and the size correction", "known_error": "As it's run here, against 31 measured levels of 4d and 5d metals on a site (21 in Si or Ge), this method was 0.17 eV off on average, or 13% of the gap (32% at worst), and mostly too high, where guessing mid-gap is 25% off. Any that it didn't find in the gap (6) count as at its edge. That passed our mark. It gave no value for 2 more. The tests of the method as it's run here weren't blind: the calculation, and our rules for which values count, were refined after results on those cases had been seen, though nothing was fitted to them."}, "values": {"host_band_gap_eV": 1.71, "stable_charges": [1, 0, -1, -2], "transition_levels": [{"charges": "+1/0", "above_valence_band_eV": 0.32, "below_conduction_band_eV": 1.39}, {"charges": "0/-1", "above_valence_band_eV": 0.62, "below_conduction_band_eV": 1.08}, {"charges": "-1/-2", "above_valence_band_eV": 1.22, "below_conduction_band_eV": 0.48}], "capture_of_a_carrier": {"check_of_the_relaxation_energy": {"method": "r²SCAN in VASP, on its own structures, corrected for each cell's size", "in_the_first_supercell_at_one_k_point_eV": 0.08, "in_128_atoms_with_four_k_points_eV": 0.07, "note": "With those four the defect's level is a partly filled band, which can hide a real Jahn–Teller distortion, so that cell's value may itself be too low."}, "charge_before": 0, "captures": "electron", "zero_phonon_line_eV": 1.08, "relaxation_energy_eV": 0.1, "mean_phonon_energy_meV": 24, "huang_rhys_factor": 3.9, "classical_barrier_to_nonradiative_capture_eV": 2.57, "emission_peak_if_radiative_eV": 0.99, "emission_width_at_300_K_eV": 0.17}}, "second_code": {"method": "For a random sample, VASP repeated this study in DD-RSH-CAM with its own PAW files, from the same structures of r²SCAN's, which it relaxed. It shares the host's gap, the step from the supercell's k-point to the valence-band top, the permittivity and r²SCAN's changes in a larger supercell. It tried only the spins that r²SCAN had, and made no search for a lower state."}}}, "agreement": "The functionals r²SCAN, HSE06 and DD-RSH-CAM agree that this defect can turn negative (an acceptor level), but not on whether it can also turn positive (a donor level): in r²SCAN it is stable at a charge of 0, −1 and −2; in HSE06 and DD-RSH-CAM at +1, 0, −1 and −2. A level counts here however deep it is, and needn't dope the crystal. Further charges may be stable in r²SCAN. Of the levels that can be compared, (0/−1) differs most: r²SCAN, HSE06 and DD-RSH-CAM put it 47%, 41% and 36% of the way up their gaps, and differ by 11% of the gap. These results aren't independent: the hybrids start from r²SCAN's structures and spins, or from each other's, and try no other charge, and r²SCAN takes HSE06's band edges.", "formation_energy_from_the_elements_in_mid_gap": {"about": "The guest comes from its element at 0 K, and any atom that it replaces returns to its own, so no compound limits their chemical potentials. The Fermi level is in the middle of HSE06's gap, and each method has its own lowest charge there. The elements have r²SCAN's structures and magnetic orders in each method, but for weak moments and moves worth under 0.05 eV, and any change that r²SCAN found in a larger supercell is added in each. Unless it's noted otherwise, the r²SCAN and rev-vdW-DF2 values are VASP's, shifted by our DFT code's difference from it on single points in r²SCAN. The HSE06 value comes from the same code and supercells as its levels, with no dispersion forces. The rev-vdW-DF2 value comes from single points in VASP on r²SCAN's structures and spins, at each charge within 0.5 eV of the lowest in r²SCAN. HSE06's and rev-vdW-DF2's formation energies haven't been checked against measurements. The charge in mid-gap is −1 in r²SCAN, −1 in HSE06, 0 in rev-vdW-DF2. HSE06's value rests on elemental Pd, and a hybrid is poorly suited to a metal with partly filled d bands.", "r²SCAN": {"program": "VASP, shifted towards our DFT code", "charge": -1, "energy_eV": 1.99}, "HSE06": {"program": "our DFT code", "charge": -1, "energy_eV": 1.89, "by_charge_with_fermi_level_at_valence_band_top_eV": {"+1": 1.75, "0": 2.02, "−1": 2.63, "−2": 3.81}}, "rev-vdW-DF2": {"program": "VASP, shifted towards our DFT code", "charge": 0, "energy_eV": 1.7}, "agreement": {"on_the_sign": "they agree", "spread_eV": 0.29, "spread_as_percent_of_the_mean_size": 16}}, "explaining_quantities": {"about": "These are for the first supercell, and the charges that came out stable, except those whose energy is only an estimate. Each functional relaxes from the last one's structure, and stops once it's predicted to gain under 8 meV more (16 in r²SCAN, after its first step), so distances may be a few hundredths of an Å off its own minimum, or still the last one's. One k-point can split bonds that should be equal, by as much as 6% for a soft centre in a narrow gap, and so a splitting of that size doesn't show a real distortion. A guest's move off its site may be false too. Orbitals are Kohn–Sham ones at the supercell's one k-point, which misses the band edges, and count from that functional's own valence-band top with no correction for the cell's charge, so they aren't transition levels. The nearest atoms needn't all be bonded.", "host_band_edges_on_r²SCAN's_structure_with_the_mean_potentials_aligned": {"r²SCAN": {"valence_band_top_eV": 0.0, "conduction_band_bottom_eV": 1.06}, "HSE06": {"valence_band_top_eV": -0.17, "conduction_band_bottom_eV": 1.31}}, "host_static_permittivity_in_r²SCAN_principal_values": [13.1, 13.1, 13.1], "r²SCAN": {"moments_and_shares": "within VASP's atomic spheres", "nearest_atoms_of_the_replaced_atom_Å": {"As": [2.45, 2.46, 2.46, 2.46]}, "by_charge": {"0": {"nearest_atoms_Å": {"As": [2.42, 2.44, 2.44, 2.45]}, "guest_off_its_site_Å": 0.03, "largest_move_of_a_host_atom_Å": 0.1, "the_cell's_moment_μB": 1, "moment_on_the_guest_μB": 0.27, "highest_filled_orbital": {"eV": 0.28, "percent_on_the_guest": 28}, "lowest_empty_orbital": {"eV": 0.47, "percent_on_the_guest": 32}}, "-1": {"nearest_atoms_Å": {"As": [2.44, 2.44, 2.44, 2.44]}, "guest_off_its_site_Å": 0.05, "largest_move_of_a_host_atom_Å": 0.05, "the_cell's_moment_μB": 2, "moment_on_the_guest_μB": 0.59, "highest_filled_orbital": {"eV": 0.39, "percent_on_the_guest": 30}, "lowest_empty_orbital": {"eV": 0.9, "percent_on_the_guest": 42}}, "-2": {"nearest_atoms_Å": {"As": [2.43, 2.43, 2.43, 2.43]}, "guest_off_its_site_Å": 0.06, "largest_move_of_a_host_atom_Å": 0.08, "the_cell's_moment_μB": 1, "moment_on_the_guest_μB": 0.34, "highest_filled_orbital": {"eV": 0.8, "percent_on_the_guest": 42}, "lowest_empty_orbital": {"eV": 1.11, "percent_on_the_guest": 46}}}}, "HSE06": {"moments_and_shares": "Hirshfeld's and Voronoi's, in our DFT code", "nearest_atoms_of_the_replaced_atom_Å": {"As": [2.45, 2.46, 2.46, 2.46]}, "by_charge": {"+1": {"nearest_atoms_Å": {"As": [2.42, 2.42, 2.42, 2.44]}, "guest_off_its_site_Å": 0.04, "largest_move_of_a_host_atom_Å": 0.12, "the_cell's_moment_μB": 0, "highest_filled_orbital": {"eV": -0.28, "percent_on_the_guest": 21}, "lowest_empty_orbital": {"eV": 0.66, "percent_on_the_guest": 21}}, "0": {"nearest_atoms_Å": {"As": [2.41, 2.43, 2.43, 2.45]}, "guest_off_its_site_Å": 0.03, "largest_move_of_a_host_atom_Å": 0.12, "the_cell's_moment_μB": 1, "moment_on_the_guest_μB": 0.3, "highest_filled_orbital": {"eV": 0.17, "percent_on_the_guest": 15}, "lowest_empty_orbital": {"eV": 0.77, "percent_on_the_guest": 23}}, "-1": {"nearest_atoms_Å": {"As": [2.44, 2.44, 2.44, 2.45]}, "guest_off_its_site_Å": 0.05, "largest_move_of_a_host_atom_Å": 0.07, "the_cell's_moment_μB": 2, "moment_on_the_guest_μB": 0.67, "highest_filled_orbital": {"eV": 0.27, "percent_on_the_guest": 17}, "lowest_empty_orbital": {"eV": 1.25, "percent_on_the_guest": 31}}, "-2": {"nearest_atoms_Å": {"As": [2.42, 2.43, 2.43, 2.43]}, "guest_off_its_site_Å": 0.08, "largest_move_of_a_host_atom_Å": 0.11, "the_cell's_moment_μB": 1, "moment_on_the_guest_μB": 0.41, "highest_filled_orbital": {"eV": 0.66, "percent_on_the_guest": 25}, "lowest_empty_orbital": {"eV": 1.57, "percent_on_the_guest": 35}}}}, "DD-RSH-CAM": {"moments_and_shares": "Hirshfeld's and Voronoi's, in our DFT code", "nearest_atoms_of_the_replaced_atom_Å": {"As": [2.46, 2.46, 2.46, 2.46]}, "by_charge": {"+1": {"nearest_atoms_Å": {"As": [2.41, 2.41, 2.41, 2.44]}, "guest_off_its_site_Å": 0.03, "largest_move_of_a_host_atom_Å": 0.12, "the_cell's_moment_μB": 0, "highest_filled_orbital": {"eV": -0.27, "percent_on_the_guest": 19}, "lowest_empty_orbital": {"eV": 0.76, "percent_on_the_guest": 20}}, "0": {"nearest_atoms_Å": {"As": [2.4, 2.43, 2.43, 2.45]}, "guest_off_its_site_Å": 0.03, "largest_move_of_a_host_atom_Å": 0.12, "the_cell's_moment_μB": 1, "moment_on_the_guest_μB": 0.32, "highest_filled_orbital": {"eV": 0.16, "percent_on_the_guest": 13}, "lowest_empty_orbital": {"eV": 0.84, "percent_on_the_guest": 21}}, "-1": {"nearest_atoms_Å": {"As": [2.43, 2.43, 2.43, 2.45]}, "guest_off_its_site_Å": 0.06, "largest_move_of_a_host_atom_Å": 0.07, "the_cell's_moment_μB": 2, "moment_on_the_guest_μB": 0.71, "highest_filled_orbital": {"eV": 0.24, "percent_on_the_guest": 14}, "lowest_empty_orbital": {"eV": 1.38, "percent_on_the_guest": 31}}, "-2": {"nearest_atoms_Å": {"As": [2.42, 2.42, 2.42, 2.43]}, "guest_off_its_site_Å": 0.08, "largest_move_of_a_host_atom_Å": 0.12, "the_cell's_moment_μB": 1, "moment_on_the_guest_μB": 0.46, "highest_filled_orbital": {"eV": 0.64, "percent_on_the_guest": 23}, "lowest_empty_orbital": {"eV": 1.76, "percent_on_the_guest": 36}}}}}, "structure": {"host": {"relaxed_in": "r²SCAN", "relaxed_by": "our DFT code", "cell": {"a": 11.34}, "sites": [["Ga", "4a", 0, 0, 0], ["Ga", "24g", 0.0002, 0.25, 0.25], ["Al", "4b", 0.5, 0.5, 0.5], ["As", "16e", 0.3751, 0.3751, 0.3751], ["As", "16e", 0.875, 0.875, 0.875]], "starting_structure": "an ordered model of a disordered alloy, made by putting other elements into a structure from the Materials Project or the Crystallography Open Database and relaxing it with the learned potential PET-OMat"}, "defect_in_r²SCAN": {"supercell_vectors_Å": [[0.0, 11.34, 0.0], [-11.34, 0.0, 0.0], [0.0, 0.0, 11.34]], "the_16_nearest_atoms_from_the_guest_by_charge_Å": {"0": [["As", -1.44, -1.44, -1.31], ["As", -1.48, 1.34, 1.4], ["As", 1.34, -1.48, 1.4], ["As", 1.41, 1.41, -1.41], ["Ga", -0.01, 2.79, 2.8], ["Ga", 2.79, -0.01, 2.81], ["Ga", 0.02, -2.82, -2.78], ["Ga", -2.82, 0.02, -2.78], ["Ga", 2.83, 0.03, -2.82], ["Ga", 0.03, 2.83, -2.82], ["Ga", 2.83, 2.83, -0.04], ["Ga", -2.86, 2.82, 0.0], ["Ga", 2.83, -2.86, 0.0], ["Ga", -2.86, -0.02, 2.85], ["Ga", -0.02, -2.87, 2.85], ["Ga", -2.87, -2.87, 0.04]], "-1": [["As", 1.41, 1.41, -1.41], ["As", -1.44, -1.44, -1.34], ["As", -1.44, 1.34, 1.45], ["As", 1.34, -1.44, 1.45], ["Ga", 2.81, 0.02, -2.81], ["Ga", 0.02, 2.81, -2.81], ["Ga", 2.81, 2.81, -0.02], ["Ga", -2.84, 2.78, 0.03], ["Ga", 2.78, -2.84, 0.03], ["Ga", -0.03, -2.85, -2.79], ["Ga", -2.84, -0.03, -2.79], ["Ga", -0.03, 2.79, 2.84], ["Ga", 2.79, -0.03, 2.85], ["Ga", -2.86, -2.86, 0.01], ["Ga", -2.86, -0.01, 2.87], ["Ga", -0.01, -2.86, 2.87]], "-2": [["As", -1.49, 1.39, 1.31], ["As", 1.37, 1.37, -1.46], ["As", 1.39, -1.49, 1.31], ["As", -1.41, -1.4, -1.4], ["Ga", -0.07, 2.78, 2.73], ["Ga", 2.78, -0.07, 2.73], ["Ga", 2.79, 2.8, -0.12], ["Ga", -2.85, 0.03, 2.76], ["Ga", 0.03, -2.85, 2.76], ["Ga", -0.03, -2.82, -2.84], ["Ga", -2.83, -0.03, -2.84], ["Ga", 2.8, 0.04, -2.87], ["Ga", 0.04, 2.8, -2.87], ["Ga", -2.85, -2.84, -0.08], ["Ga", 2.83, -2.88, -0.02], ["Ga", -2.88, 2.83, -0.02]]}}}, "notes": {"on all the methods": ["Charges from +1 to −3 were calculated, in a supercell of 64 atoms whose images lie 11.3 Å apart. There, at one mean-value k-point, away from Γ, VASP relaxed 69 defect structures with PBEsol, and then, with r²SCAN, the best at each charge that the defect held. A relaxation stops, often at its first step in the second functional, once it is predicted to gain under 4 meV more in the first or 8 meV in the second (16 after its first step), and that gain is counted. One that runs out of steps may have up to 50 meV left. The size correction (after Kumagai and Oba) uses a static permittivity of 13.1. Of the structures in PBEsol, 28 began from random distortions on the reported site, at charges of +1, 0, −1, −2 and −3. Where PBEsol left other forms near the best there, the lowest few were relaxed in r²SCAN too. That stage found no clearly lower state that is counted. Each of two sites of Ga had its own search through the charges. The numbers here are for the site Ga1, on which the defect costs least in r²SCAN, to within 0.05 eV, at a charge of 0.", "The levels on the other site are only for information, and are from r²SCAN's energies in the first supercell, counted from HSE06's valence-band top. On Ga2 it costs 0.02 eV more in mid-gap, and has (0/−1) at 0.48 eV; (−1/−2) at 1.31 eV, though not all of that is settled.", "Only the nearest neighbours are listed, so longer bonds may be left out.", "An element's sites are numbered in the order in which the structure lists them.", "Every value leaves out spin–orbit coupling, which in r²SCAN narrows the host's gap by 0.10 eV (10%).", "The host was relaxed with its symmetry kept. On a coarser k-mesh that both codes took, VASP's gap with the supercell's PAW files differs from our DFT code's in HSE06 by −0.015 eV (−1.0%), and in DD-RSH-CAM by −0.066 eV (−3.8%). The conduction-band bottom is set by our DFT code's gap, so depths below it from VASP's cells would change by as much against VASP's own.", "DD-RSH-CAM's share of exact exchange comes from the electronic permittivity in r²SCAN, and wasn't made self-consistent. Fitted to the screening in the random-phase approximation on r²SCAN's bands, its inverse range is 1.20 Å⁻¹.", "The search can still miss a lower structure. In 91 settled defects of a random sample, twelve further random starting structures at each charge that they held lowered the least energy at some Fermi level by over 0.1 eV in 11, in r²SCAN's first supercell. The median of those falls was 0.4 eV (17% of the gap), and the largest 1.9 eV. Counting unstable charges too, 27 of 424 states fell by over 0.1 eV. This record's values include no such further random structures.", "To scale any error here, 0.1 eV is 6.7% of this crystal's gap in HSE06. The tests and other runs of ours that the methods' notes cite mostly used earlier builds of the programs."], "on r²SCAN": ["Aligned by the mean electrostatic potential, HSE06's valence-band top lies 0.17 eV below r²SCAN's, and its conduction-band bottom 0.25 eV above r²SCAN's, whose gap is 1.06 eV with the supercell's settings. Unless it is said below, a deep level stays put while those edges move, so its depth changes by that edge's shift.", "With r²SCAN, VASP also relaxed the states that are stable or nearly so in a larger supercell, of 128 atoms whose images lie 16.0 Å apart, and corrected them likewise. That changed their energies by +0.19 eV at +1, +0.16 eV at 0, +0.17 eV at −1, +0.10 eV at −2 and +0.11 eV at −3. In that cell they and the perfect crystal were last relaxed with four k-points in place of one, which by itself changed their energies by up to 0.09 eV, except that a state with a trapped or a widely spread carrier kept one, and takes that change from a state without it. The results include those changes, while the structures and the relaxation that follows a capture are the first cell's. Any other charge takes the change of the nearest one that was repeated. Counting from the valence-band top, the first cell alone gave (0/−1) at 0.68 eV; (−1/−2) at 1.29 eV. A still larger cell might move the formation energy by up to as much again, either way.", "It isn't clear whether one of its orbitals shifts with a band edge from r²SCAN to HSE06, which leaves its donor level (between 1.10 and 1.48 eV below the conduction-band bottom) unsettled.", "At a charge of −1, with two unpaired electrons and 43% of the atoms' spin on one Pd, it has 4 As at 2.44 Å, where Ga had 4 As at 2.46 Å. At a charge of −2, with one unpaired electron and 48% of the atoms' spin on one Pd, it has 4 As at 2.43 Å, where Ga had 4 As at 2.46 Å. At a charge of 0, with one unpaired electron and 38% of the atoms' spin on one Pd, it has 4 As at 2.42 to 2.45 Å, where Ga had 4 As at 2.46 Å.", "These energies put the crystal 2 meV per atom above its competing phases of other formulas, which is within the functional's error, so it is taken as level with them, which narrows the chemical potentials' range or fixes them.", "At a charge of 0 the defect can capture an electron from the conduction-band bottom, which frees 0.79 eV. The atoms then move, by 1.4 amu^½ Å in mass-weighted distance, and give 0.08 eV to phonons, so the emission peaks at 0.72 eV. They relax too little within the cell for the phonons' energy to be told from noise, but by a classical estimate the band is 0.15 eV wide at half its height at 300 K. As it came, that energy is 25 meV, for a Huang–Rhys factor of 3.1, which is only for information. The two states' parabolas cross 1.7 eV up, which is the classical barrier to capture without light. Any error in HSE06's gap passes into these energies. This isn't the light of a transition within Pd's own d or f shells, which wasn't calculated. With so little relaxation the barrier can't be told from noise either. In our tests of an earlier version of this method in GaN, emission peaks were 0.15 to 0.9 eV too low, or 4 to 26% of its gap.", "Where Pd has a partly filled d or f shell, its levels are less sure, since r²SCAN misplaces such a shell. That near the conduction-band bottom, and at so high a charge, (−1/−2) may not lie in the gap at all, given the error of the correction for the cell's size.", "These numbers aren't settled, and are only for information. With the Fermi level at the valence-band top, the formation energy came out at 2.34 eV at a charge of +1.", "The chemical potentials rest on energies at 0 K in r²SCAN, by our DFT code, of the elements, the host and any competing phases, each relaxed within its symmetry and searched for lower magnetic states in small cells. Those phases were picked from lists of known and predicted crystals by earlier calculations and learned potentials' estimates, so one may have been missed. Unmeasured cells that seem to be only the host with a little of the guest weren't counted."], "on HSE06": ["Our DFT code then relaxed the perfect cell and seven of the defect's structures in HSE06, on the same lattice. The perfect cell's atoms hardly moved. The valence-band top and the gap of 1.48 eV are HSE06's by our DFT code for the crystal's own cell, whose atoms were relaxed likewise, but on a k-mesh and with its symmetry kept. That hardly changed the gap.", "The study in r²SCAN doesn't give +1 as a stable charge. In the hybrid, our test of the orbitals doesn't show the last carriers there to be the band's own. They may still lie largely on the host's atoms, so that charge is less sure.", "At each structure's end our DFT code searched for a lower electronic state, with the net spin free. The atoms were held in that search, so it can miss a state that is lower only once they have moved. For the states that count it found none more than 0.03 eV lower.", "With r²SCAN, VASP also relaxed the states that are stable or nearly so in a larger supercell, of 128 atoms whose images lie 16.0 Å apart, and corrected them likewise. That changed their energies by +0.19 eV at +1, +0.16 eV at 0, +0.17 eV at −1, +0.10 eV at −2 and +0.11 eV at −3. In that cell they and the perfect crystal were last relaxed with four k-points in place of one, which by itself changed their energies by up to 0.09 eV, except that a state with a trapped or a widely spread carrier kept one, and takes that change from a state without it. HSE06 wasn't run in that cell, and its energies at those charges are given the same changes. Any other charge takes the change of the nearest one that was repeated.", "As the Fermi level rises through the gap, the defect's charge goes from +1 to 0, then −1, then −2. (+1/0) lies 0.28 eV above the valence-band top and 1.21 eV below the conduction-band bottom. (0/−1) lies 0.60 eV above the valence-band top and 0.88 eV below the conduction-band bottom. (−1/−2) lies 1.18 eV above the valence-band top and 0.31 eV below the conduction-band bottom.", "Counting from the valence-band top, the study from r²SCAN's energies, in the same gap, has (0/−1) at 0.69 eV; (−1/−2) at 1.21 eV.", "At a charge of −1, with two unpaired electrons and 34% of the atoms' spin on one Pd, it has 4 As at 2.44 Å, where Ga had 4 As at 2.46 Å. At a charge of 0, with one unpaired electron and 63% of the atoms' spin on one Pd and two As, it has 4 As at 2.41 to 2.45 Å, where Ga had 4 As at 2.46 Å. At a charge of −2, with one unpaired electron and 57% of the atoms' spin on one Pd and one As, it has 4 As at 2.43 Å, where Ga had 4 As at 2.46 Å. At a charge of +1, it has 4 As at 2.42 to 2.44 Å, where Ga had 4 As at 2.46 Å.", "The defect's own relaxation in HSE06 gained 0.01 eV at +1, 0.01 eV at 0, 0.00 eV at −1, 0.00 eV at −2 and 0.00 eV at −3.", "At a charge of 0 the defect can capture an electron from the conduction-band bottom, which frees 0.88 eV. The atoms then move, by 1.7 amu^½ Å in mass-weighted distance, and give 0.10 eV to phonons, so the emission peaks at 0.78 eV. By the forces that set off that motion, the phonons' mean energy is 24 meV, and so the Huang–Rhys factor is 3.9. That makes the band 0.11 eV wide at half its height in the cold, and 0.17 eV at 300 K. The two states' parabolas cross 1.6 eV up, which is the classical barrier to capture without light. Any error in HSE06's gap passes into these energies. Stiff modes rule the phonons' mean energy, so the Huang–Rhys factor is a lower bound. This isn't the light of a transition within Pd's own d or f shells, which wasn't calculated. This hybrid's light, as it's calculated here, wasn't checked against measurement.", "Where Pd has a partly filled d or f shell, its levels are less sure, since its starting structures and spins come from semilocal functionals, and a hybrid too can misplace such a shell."], "on DD-RSH-CAM": ["Our DFT code then relaxed the perfect cell and seven of the defect's structures in DD-RSH-CAM, on the same lattice. The perfect cell's atoms moved by up to 0.01 Å, which gained 0.00 eV, and the defect's structures were given the same moves beforehand. The valence-band top and the gap of 1.71 eV are DD-RSH-CAM's by our DFT code for the crystal's own cell, whose atoms were relaxed likewise, but on a k-mesh and with its symmetry kept. That hardly changed the gap. DD-RSH-CAM's share of exact exchange falls from 100% at short range to 9% at long range, which is the inverse of the crystal's electronic permittivity, and is half way between at 0.4 Å.", "The study in r²SCAN doesn't give +1 as a stable charge. In the hybrid, our test of the orbitals doesn't show the last carriers there to be the band's own. They may still lie largely on the host's atoms, so that charge is less sure.", "At each structure's end our DFT code searched for a lower electronic state, with the net spin free. The atoms were held in that search, so it can miss a state that is lower only once they have moved. For the states that count it found none more than 0.03 eV lower.", "With r²SCAN, VASP also relaxed the states that are stable or nearly so in a larger supercell, of 128 atoms whose images lie 16.0 Å apart, and corrected them likewise. That changed their energies by +0.19 eV at +1, +0.16 eV at 0, +0.17 eV at −1, +0.10 eV at −2 and +0.11 eV at −3. In that cell they and the perfect crystal were last relaxed with four k-points in place of one, which by itself changed their energies by up to 0.09 eV, except that a state with a trapped or a widely spread carrier kept one, and takes that change from a state without it. DD-RSH-CAM wasn't run in that cell, and its energies at those charges are given the same changes. Any other charge takes the change of the nearest one that was repeated.", "As the Fermi level rises through the gap, the defect's charge goes from +1 to 0, then −1, then −2. (+1/0) lies 0.32 eV above the valence-band top and 1.39 eV below the conduction-band bottom. (0/−1) lies 0.62 eV above the valence-band top and 1.08 eV below the conduction-band bottom. (−1/−2) lies 1.22 eV above the valence-band top and 0.48 eV below the conduction-band bottom.", "Counting from the valence-band top, the study from r²SCAN's energies, in HSE06's gap of 1.5 eV, has (0/−1) at 0.69 eV; (−1/−2) at 1.21 eV. That puts (0/−1) 0.79 eV and (−1/−2) 0.27 eV below HSE06's conduction-band bottom.", "At a charge of −1, with two unpaired electrons and 35% of the atoms' spin on one Pd, it has 4 As at 2.44 Å, where Ga had 4 As at 2.46 Å. At a charge of 0, with one unpaired electron and 64% of the atoms' spin on one Pd and two As, it has 4 As at 2.40 to 2.45 Å, where Ga had 4 As at 2.46 Å. At a charge of −2, with one unpaired electron and 45% of the atoms' spin on one Pd, it has 4 As at 2.42 Å, where Ga had 4 As at 2.46 Å. At a charge of +1, it has 4 As at 2.41 to 2.44 Å, where Ga had 4 As at 2.46 Å.", "The defect's own relaxation in DD-RSH-CAM gained 0.02 eV at +1, 0.01 eV at 0, 0.01 eV at −1, 0.01 eV at −2 and 0.01 eV at −3.", "At a charge of 0 the defect can capture an electron from the conduction-band bottom, which frees 1.08 eV. The atoms then move, by 1.8 amu^½ Å in mass-weighted distance, and give 0.10 eV to phonons, so the emission peaks at 0.99 eV. By the forces that set off that motion, the phonons' mean energy is 24 meV, and so the Huang–Rhys factor is 3.9. That makes the band 0.11 eV wide at half its height in the cold, and 0.17 eV at 300 K. The two states' parabolas cross 2.6 eV up, which is the classical barrier to capture without light. Any error in DD-RSH-CAM's gap passes into these energies. Stiff modes rule the phonons' mean energy, so the Huang–Rhys factor is a lower bound. This isn't the light of a transition within Pd's own d or f shells, which wasn't calculated. This hybrid's light, as it's calculated here, wasn't checked against measurement.", "Where Pd has a partly filled d or f shell, its levels are less sure, since its starting structures and spins come from semilocal functionals, and a hybrid too can misplace such a shell."]}, "run_times": ["HSE06 single point, with a search for lower states, in our DFT code, 2 runs (64 atoms): 328 to 756 s each on 8 vCPUs (AMD EPYC, Intel Xeon).", "HSE06 relaxation, with a search for lower states, in our DFT code, 8 runs (64 atoms): 191 to 3,725 s each on 8 vCPUs (Intel Xeon).", "HSE06 band edges of the host in our DFT code, 2 runs (16 atoms): 33 s each on 16 vCPUs (AMD EPYC).", "HSE06 relaxation of the host's own cell in our DFT code (16 atoms): 37 s on 16 vCPUs (Intel Xeon).", "DD-RSH-CAM single point, with a search for lower states, in our DFT code, 2 runs (64 atoms): 414 to 812 s each on 8 vCPUs (AMD EPYC, Intel Xeon).", "DD-RSH-CAM relaxation, with a search for lower states, in our DFT code, 8 runs (64 atoms): 244 to 8,598 s each on 8 vCPUs (AMD EPYC, Intel Xeon).", "DD-RSH-CAM band edges of the host in our DFT code, 2 runs (16 atoms): 34 to 36 s each on 16 vCPUs (AMD EPYC).", "DD-RSH-CAM relaxation of the host's own cell in our DFT code (16 atoms): 61 s on 8 vCPUs (AMD EPYC).", "HSE06 single point of a reference in our DFT code, 2 runs (1 to 4 atoms): 12 to 24 s each on 8 vCPUs (AMD EPYC).", "r²SCAN single point, with a search for lower states, in our DFT code, 4 runs (64 atoms): 52 to 270 s each on 8 vCPUs (AMD EPYC, Intel Xeon).", "r²SCAN single point of a reference in our DFT code, 2 runs (1 to 4 atoms): 3 to 4 s each on 8 vCPUs (AMD EPYC)."]}